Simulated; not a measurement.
{"formula": "MgMn2O4", "space_group": "I4_1/amd", "property": "electronic permittivity and Born charges", "method": {"name": "HSE06 perturbation theory, with the ions held, on the structure from r²SCAN+U (U = 1.7 eV on Mn), in its magnetic order and averaged over that order's domains", "program": "dft", "known_error": "In our tests of HSE06 on 15 magnetic insulators, beside four in which it gave no value or didn't finish, the electronic permittivity was typically 6% from the measured one, and no crystal's mean error was much over 10%, except in two compounds of Eu, whose values were 20 and 51% too high."}, "notes": ["The indices and the reflectance, at normal incidence, hold well below the gap and above the vibrations, and the polarisability is by Clausius and Mossotti's relation. A single permittivity is a mean over directions, and the single index and the reflectance follow from the mean electronic permittivity. The principal indices are listed lowest first, and the birefringence is their spread.", "Tensors have x along a and y in the plane of a and b, and a Born tensor is that of the atom at its site's listed position, with a row for each direction of the field.", "The structure's stability wasn't tested in HSE06.", "The remaining notes are on the crystal's structure and ground state.", "In our tests on oxides, the gap in r²SCAN with a U missed measured ones by 0.5 eV on average, and was about as often too wide as too narrow.", "r²SCAN+U can choose the wrong magnetic order, or give one to a crystal that really has none."], "caution": "The crystal's structure or ground state is in some doubt; see the notes after the results.", "structure": {"origin_choice": 2, "cell": {"a": 5.727, "c": 9.332}, "sites": [["Mg", "4a", 0, 0.75, 0.125], ["Mn", "8d", 0, 0, 0.5], ["O", "16h", 0, 0.0243, 0.2538]], "relaxed_in": "r²SCAN+U (U = 1.7 eV on Mn)", "starting_structure": "a measured one from the Crystallography Open Database"}, "values": {"electronic_permittivity": 4.08, "refractive_index": 2.02, "principal_refractive_indices": [1.856, 2.098, 2.098], "birefringence": 0.242, "reflectance_below_the_gap": 0.114, "electronic_polarisability_Å3_per_formula_unit": 9.26, "electronic_permittivity_tensor": [[4.4, 0, 0], [0, 4.4, 0], [0, 0, 3.45]], "born_charges_e": [{"site": "Mg", "mean": 2.25, "tensor": [[2.35, 0, 0], [0, 2.35, 0], [0, 0, 2.05]]}, {"site": "Mn", "mean": 2.97, "tensor": [[2.06, 0, 0], [0, 4.42, -0.66], [0, -0.53, 2.42]]}, {"site": "O", "mean": -2.04, "tensor": [[-2.56, 0, 0], [0, -1.85, -0.01], [0, 0.05, -1.72]]}]}, "ground_state": {"method": "r²SCAN+U", "program": "dft", "energy_above_hull_meV_per_atom": 0, "magnetic_order": "antiferromagnetic"}, "notes_on_the_results": {"notes": ["The remaining notes are on the crystal's structure and ground state.", "In its magnetic order, a distortion strains the crystal by up to 0.3%, which is averaged out in the structure that is given."]}, "run_times": {"this_property": ["HSE06 single point (14 atoms, 3×3×3 k-mesh, spin-polarised): 53 s on 16 vCPUs (AMD EPYC).", "HSE06 DFPT permittivity and Born charges with their ground state (14 atoms, 3×3×3 k-mesh, spin-polarised): 4.5 min on 16 vCPUs (AMD EPYC).", "Together these used 87 vCPU-minutes."]}}